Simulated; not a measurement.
{"formula": "Mo3Cr", "space_group": "Fm-3m", "property": "magnetocrystalline anisotropy and orbital moments", "method": {"name": "r²SCAN with spin–orbit coupling, by second variation with a local stand-in for r²SCAN's exchange–correlation kernel in the spins' response", "program": "dft", "known_error": "We haven't tested its orbital moments against measurements."}, "notes": ["Orbital moments are means over a site's atoms, within atomic spheres, in second variation, and positive where parallel to the atom's spin.", "The finest k-mesh has 729 points, with 46 empty bands and a smearing of 0.1 eV.", "An element's sites are numbered as they come in the structure.", "The remaining notes are on the crystal's structure and ground state.", "r²SCAN puts the magnetic metals Cr, Fe and Co too low in energy beside many of their compounds, so one that has been made can seem unstable, most of all where that element is among its competing phases.", "r²SCAN can give a metal moments that are too large, or that the real one lacks, and can choose the wrong order."], "values": {"anisotropy_constant_MJ_per_m3": null, "spin_magnetisation_T": 0.07, "orbital_moments_μB": {"spins along a": {"Mo2": -0.009, "Cr": -0.006}}}, "structure": {"cell": {"a": 6.181}, "sites": [["Mo", "4a", 0, 0, 0], ["Mo", "8c", 0.25, 0.25, 0.25], ["Cr", "4b", 0.5, 0.5, 0.5]], "relaxed_in": "r²SCAN", "starting_structure": "a calculated one from the Alexandria database"}, "ground_state": {"method": "r²SCAN", "program": "dft", "energy_above_hull_meV_per_atom": 116, "magnetic_order": "ferrimagnetic"}, "notes_on_the_results": {"notes": ["Spin–orbit coupling is added to the collinear state by second variation. In r²SCAN the spin moments within atomic spheres are Mo1 0.26, Mo2 −0.53, Cr 1.27 μB.", "The crystal and its order are cubic, so to second order in the coupling no direction is favoured. The fourth-order constant that is left isn't calculated. In a metal it is usually some hundredths of a MJ/m³, but can be much more where an atom has a large orbital moment."]}, "run_times": {"this_property": ["r²SCAN single point with force-theorem magnetic anisotropy (4 atoms, 9×9×9 k-mesh, spin-polarised): 18 s on 4 vCPUs (Intel Xeon)."]}}